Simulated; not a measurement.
{"film": "amorphous In–Zn oxide (In:Zn = 2:1)", "defect": "one added H", "method": "Plane-wave PAW DFT in VASP 6.6.1, with the potentials In_d, Ga_d_GW, Zn, O and H, at 450 eV, in a periodic amorphous cell of about 72 metal atoms, made self-consistent at the one k-point (¼, ¼, ¼). Each run begins with a rough one in PBEsol, which in a charged cell gives a BRMIX warning, as it starts from neutral atoms. Every run is a single point at a structure that r²SCAN relaxed in our DFT code, in a cell that a learned potential had quenched. A defect's structure is a minimum from a search about one site. It needn't be the lowest there, nor its charge the stable one. The cell has one defect for about 100 O, and a uniform background cancels any charge. Its O are matched to the perfect film's by the least movement, which also names any vacant site, and a distance from the defect is from the nearest of that site and its H. r²SCAN and LAK are meta-GGAs, and HSE06 is a screened hybrid. A shift is a core electron's binding energy, as XPS sees it, less its element's mean in the perfect cell. An initial-state shift has no hole, and is that of the depth of r²SCAN's 1s level, for the metals too. A shift with the hole comes from the cost in total energy of taking an electron from one atom's O 1s, In 3d, Ga 2p or Zn 2p shell and out of the cell, while the valence electrons relax, without spin, and the atoms and the other core electrons are held. That cost less the 1s level's depth is set against its mean over eight O, or two atoms of that metal, drawn at random from the perfect cell, and the difference is added to the initial-state shift. A defect's cell is aligned with the perfect one on the levels of the half of the atoms that lie furthest from the defect. The atoms described are any hydroxyl's O, the nearest metal to any H on metal and, where electrons are trapped, the nearby metal or pair of metals whose spheres gain most s electrons in r²SCAN. Beside an H, those must also match the metals that hold the electrons in our DFT code. If that leaves no O or no metal, the most changed one is added, which is that within 4 Å whose 1s level the defect moves most, up or down. In, Ga and Zn count as bonded to O within 2.65, 2.35 and 2.5 Å, and to H within 2.45, 2.2 and 2.25, and H to O within 1.3.", "film's_making": "The film is modelled by 8 cubic, periodic and stoichiometric cells of 168 atoms, with no surface and no hydrogen of their own. A learned potential cooled each from a melt, at 30 K/ps from 1,900 to 700 K, at no pressure. Most compositions were cooled more slowly, but those like this one then tend to crystallise. r²SCAN relaxed the cells to zero pressure, though a cube keeps a shear stress of about 1 GPa, and aged them: it put a vacancy (neutral, and +2) or a proton at each O, or a hydride beside each metal atom, relaxed, undid that and relaxed again, and kept any form that was over 0.04 eV lower with no O–O or metal–metal bond. A wider search can still find lower ones. A sputtered or ALD film isn't made so, and its structure may differ.", "known_errors": "An initial-state shift can have the wrong sign beside a defect: in our first 450 or so defects, r²SCAN's hole added 0.4 to 1.0 eV at a hydroxyl, and took 0.3 to 1.0 eV from a metal with trapped electrons, 0.2 ± 0.1 from a hydride's metal and 0.1 ± 0.2 from an O beside a vacancy. Beside a charged defect that was alone, with no free carriers, the shifts would be roughly 0.2 eV higher for each positive charge and lower for each negative one, which can be 100% of them, and that isn't added. The few drawn atoms leave the zero of the shifts with a hole unsure by about 0.04 eV, or 8% of a shift of 0.5 eV. In five defects' cells, a cutoff of 600 eV or four k-points moved r²SCAN's shifts by at most 0.01 eV, or 2% of their mean size. Between gases, such shifts were within about 5% of those of PySCF with all electrons, though each metal had only two or three gases. No larger cell was tried, and no second code has repeated a film.", "lab_check": "Against hydroxyls' measured O 1s shifts in eight crystalline hydroxides and oxyhydroxides, r²SCAN's were 14% (0.16 eV) off on average, mostly too small, which passes our bar of 25%. LAK's and HSE06's were 12% off. In amorphous InGaZnO₄, ZnGa₂O₄ and ZnAl₂O₄, seven separations of O 1s from a metal's line, less the same in that metal's own oxide, were 92% (0.23 eV) off in r²SCAN, which misses that bar, though the sources themselves scatter by 0.1 to 0.3 eV. The shifts of metal–metal bonds in GaSe and InSe had the right sign and were 33% too small, but are too few for a test. No shift at a vacancy or a hydride was checked.", "series": "XPS shifts: added H atoms in amorphous In–Zn oxide (In:Zn = 2:1)", "cell": {"name": "cell 6, site 112", "atoms_with_no_defect": "In48 Zn24 O96", "side_Å": 13.01, "film's_density_g/cm³": 6.48}, "charge": "−1", "hydrogen_is": "a hydroxyl", "atoms_within_4_Å_of_the_defect_or_described_below,_by_their_numbers_in_this_cell,_xyz_in_Å": "H 168: 0.00 0.00 0.00; O 112: 0.00 0.95 -0.25; O 86: -0.65 -1.51 -0.02; In 5: -1.77 -0.50 1.55; In 23: 0.39 -1.55 -1.98; Zn 65: 1.62 1.52 -1.37; In 44: -1.88 1.31 -1.45; In 31: -0.02 2.62 1.08; O 116: 2.10 -0.29 -1.90; O 130: -0.94 -0.05 -2.74; Zn 50: 0.46 -2.78 1.02; O 155: -3.02 0.63 0.23; In 26: 0.61 -0.04 3.29; O 107: 1.98 -2.71 -0.08; O 124: 3.13 0.03 1.24; O 83: 2.01 2.83 0.04; O 145: 1.36 1.90 2.61; O 135: -1.24 3.21 -0.69; In 37: 3.41 -1.20 -0.37; O 72: 0.41 -2.32 2.88; In 17: -2.03 -3.21 -0.52; O 106: 0.84 2.74 -2.58; O 98: -3.37 -2.01 0.62; O 104: -1.99 2.89 1.88", "about_this_form": ["In r²SCAN this form's highest filled level lies over the conduction edge or within 0.3 eV of it, so in a larger cell the band may take its electrons.", "Its H is bonded as at charge +1, and metals nearby trap the two further electrons. Except in Ga-rich films with no In, such forms nearly always lie over their site's form at +1 in HSE06, even with the Fermi level at the conduction edge.", "The film doesn't go back once this defect is undone, so its changes include a lasting rearrangement."], "atoms": [{"line": "O 1s of atom 112", "is": "a hydroxyl's O", "neighbours_(and_how_many_O_each_metal_has)": "Zn at 2.05 Å (4 O), In at 2.13 Å (6 O), In at 2.26 Å (5 O); H at 0.983 Å", "from_the_defect_Å": 0.98, "in_the_perfect_film": "In at 2.02 Å (5 O), In at 2.07 Å (5 O), In at 2.07 Å (6 O)", "moved_from_there_Å": 2.2, "initial-state_shift_in_r²SCAN_eV": 0.64, "of_which_the_change_from_the_perfect_film_eV": 0.81, "shift_with_the_hole_eV": {"r²SCAN": 1.29, "LAK": 1.37, "HSE06": 1.25}}, {"line": "In 3d of atom 5", "is": "a metal with a share of the trapped electrons", "neighbours": "O at 2.14, 2.15, 2.18 and 2.39 Å; nearest metal In at 2.98 Å", "from_the_defect_Å": 2.41, "in_the_perfect_film": "O at 2.02, 2.09, 2.09, 2.10 and 2.21 Å; nearest metal Zn at 3.15 Å", "moved_from_there_Å": 0.32, "s_electrons_gained_in_r²SCAN": 0.11, "initial-state_shift_in_r²SCAN_eV": 0.46, "of_which_the_change_from_the_perfect_film_eV": 0.62, "shift_with_the_hole_eV": {"r²SCAN": -0.25, "LAK": -0.28, "HSE06": -0.31}}, {"line": "In 3d of atom 26", "is": "a metal with a share of the trapped electrons", "neighbours": "O at 2.13, 2.17, 2.19 and 2.33 Å; nearest metal In at 2.98 Å", "from_the_defect_Å": 3.35, "in_the_perfect_film": "O at 2.07, 2.12, 2.12, 2.14 and 2.28 Å; nearest metal Zn at 3.20 Å", "moved_from_there_Å": 0.28, "s_electrons_gained_in_r²SCAN": 0.1, "initial-state_shift_in_r²SCAN_eV": 0.4, "of_which_the_change_from_the_perfect_film_eV": 0.43, "shift_with_the_hole_eV": {"r²SCAN": -0.24, "LAK": -0.28, "HSE06": -0.29}}], "other_atoms_within_4_Å": {"columns": "the atom (and its neighbours), its distance from the defect in Å, its initial-state shift in r²SCAN, and the change in that from the perfect film, in eV", "rows": ["O 86 (In3Zn) 1.65 0.01 0.05", "In 23 (5 O) 2.55 0.35 0.05", "Zn 65 (4 O) 2.61 -0.04 -0.13", "In 44 (5 O, was 4 O) 2.71 0.01 -0.16", "In 31 (6 O) 2.83 0.07 -0.02", "O 116 (In3Zn) 2.85 0.50 0.01", "O 130 (In2Zn) 2.90 -0.40 -0.23", "Zn 50 (4 O) 3.00 -0.04 0.01", "O 155 (In2Zn2) 3.09 0.28 -0.10", "O 107 (In2Zn) 3.35 -0.02 0.02", "O 124 (In2Zn) 3.37 -0.42 0.02", "O 83 (In3Zn) 3.47 -0.02 -0.28", "O 145 (In4) 3.50 0.16 0.35", "O 135 (In3Zn) 3.51 0.10 -0.20", "In 37 (5 O) 3.64 -0.50 0.00", "O 72 (In3Zn) 3.72 0.08 -0.01", "In 17 (6 O) 3.83 -0.23 0.04", "O 106 (InZn3) 3.86 -0.45 0.10", "O 98 (In3Zn) 3.97 0.08 -0.18", "O 104 (In2Zn2) 3.98 0.07 0.23"]}, "initial-state_shifts_in_r²SCAN_of_the_cell's_95_O_other_than_a_hydroxyl's": {"mean_change_from_the_perfect_film_of_the_13_within_4_Å_eV": -0.02, "greatest_eV": {"here": 0.7, "at_the_same_sites_in_the_perfect_film": 0.66}, "number_over_+0.8_eV": {"here": 0, "at_the_same_sites_in_the_perfect_film": 0}}, "rough_addition_to_the_shifts_beside_the_defect_if_it_were_alone,_with_no_background_or_free_carriers,_as_a_point_charge_in_the_film's_calculated_static_permittivity_eV": -0.18, "mean_seconds_for_one_hole_on_16_vCPUs,_with_the_last_two_starting_from_r²SCAN's_orbitals": {"the start in PBEsol": 224, "r²SCAN": 413, "LAK": 488, "HSE06": 2311}, "run_times": ["r²SCAN ground state, with core levels and field gradients, in VASP, 2 runs (168 to 169 atoms): 576 to 589 s each on 16 vCPUs (Intel Xeon).", "single points with a core hole in r²SCAN, then LAK, then HSE06, in VASP, 3 runs (169 atoms): 2,397 to 3,970 s each on 16 vCPUs (AMD EPYC, Intel Xeon).", "LAK ground state, with core levels and field gradients, in VASP (169 atoms): 655 s on 16 vCPUs (Intel Xeon).", "HSE06 ground state, with core levels and field gradients, in VASP (169 atoms): 2,734 s on 16 vCPUs (AMD EPYC)."]}